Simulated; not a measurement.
{"formula": "MgSe2", "space_group": "C2/m", "property": "relaxed structure and formation energy", "method": {"name": "r²SCAN+rVV10", "program": "dft"}, "notes": ["A learned potential took the relaxation's first steps, and DFT finished it. No distortion of lower symmetry was looked for, except any that an order of spins or orbitals brings, so the crystal may be unstable against one.", "The hull is built from a list of measured and predicted phases of these elements, in the same method. Most of those were relaxed by a learned potential and then loosely by DFT, which in a few left the potential's cell as it was.", "The formation energy is relative to hcp Mg and trigonal Se."], "caution": "Some of these results are doubtful; see the notes after them.", "structure": {"cell": {"a": 6.886, "b": 4.328, "c": 5.425, "beta": 115.58}, "sites": [["Mg", "2a", 0, 0, 0], ["Se", "4i", 0.4385, 0, 0.2584]], "relaxed_in": "r²SCAN+rVV10", "before_relaxation": {"source": "a calculated one from the Alexandria database", "space_group": "C2/m", "cell": {"a": 7.028, "b": 4.382, "c": 5.459, "beta": 115.09}, "sites": [["Mg", "2a", 0, 0, 0], ["Se", "4i", 0.4347, 0, 0.2558]]}}, "values": {"formation_energy_eV_per_atom": -0.874, "energy_above_hull_meV_per_atom": 130, "cohesive_energy_eV_per_atom": 3.28, "band_gap_eV": 0.1, "gap_is_direct": true, "least_direct_gap_eV": 0.1, "density_g_per_cm3": 4.15, "volume_Å3_per_atom": 24.3, "magnetic_order": "none", "dimensions_of_bonding": 3, "is_polar": false, "nearest_neighbours_Å": {"Se–Se": 2.38, "Mg–Se": 2.71}, "neighbours": {"Mg": "6 Se (4 at 2.71 and 2 at 2.73 Å) [MgSe₆ octahedron, angles 74 to 106°]", "Se": "1 Se at 2.38 Å and 3 Mg (2 at 2.71 and 1 at 2.73 Å)"}, "lowest_mixture_of_other_formulas": [{"formula": "MgSe", "space_group": "Fm-3m", "share_of_atoms": 0.667, "formation_energy_eV_per_atom": -1.473, "structure_is_from": "the Materials Project"}, {"formula": "Se", "share_of_atoms": 0.333}], "energy_above_that_mixture_meV_per_atom": 108}, "notes_on_the_results": {"notes": ["With a gap as narrow as this crystal's, r²SCAN+rVV10 can put the wrong valley lowest, as it does in Ge.", "Through its 6 Se, Mg shares edges with 6 Mg.", "The crystal lies 130 meV per atom above another structure of this formula, one from the Materials Project in space group Pa-3. That structure has a formation energy of −1.004 eV per atom and 22.2 Å³ per atom, and is listed with 12 atoms in its primitive cell. On its own mesh of k-points, that structure's gap is 2.1 eV in r²SCAN+rVV10. The Materials Project or the COD lists a sample in that space group.", "No moments survive from a start with parallel spins.", "The band gap is direct, at the zone-boundary point k = (0, 0, 0.5). Here k is in the reciprocal axes of the conventional cell.", "In r²SCAN+rVV10, a gap as narrow as this crystal's is often half the real one, or less."], "on_the_method": {"known_error": "On compounds with a large volume per atom in our tests, it missed measured formation enthalpies by 0.06 eV per atom and volumes by 1.7% on average. Its competing phases and elements may have used any of our builds. Put on one zero, their energies agreed within 0.13 meV per atom in nine of ten, but about one magnetic run in fifty ended in another state."}}, "run_times": {"relaxation_and_ground_state": ["The learned potential PET-MAD, first guess at the structure, which DFT may not use (3 atoms): 14 s on 4 vCPUs (AMD EPYC).", "r²SCAN+rVV10 single point, 2 runs (3 atoms): 12 s (144 k-points, spin-polarised) and 17 s (567 k-points) on 4 vCPUs (Intel Xeon).", "r²SCAN+rVV10 relaxation (3 atoms, 567 k-points, 7 steps): 16 s on 16 vCPUs (Intel Xeon).", "r²SCAN+rVV10 single point with band energies, 2 runs (3 atoms, 288 k-points): 9 s (bands at 19 k-points) and 17 s (bands at 449 k-points) on 4 vCPUs (Intel Xeon).", "Together these used 8.9 vCPU-minutes."]}}